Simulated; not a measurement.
{"formula": "PuBr2F", "space_group": "P6_3/mmc", "property": "one free layer's structure and bands, and the energy to peel it off the crystal", "method": {"name": "r²SCAN+rVV10, with HSE06 for the gap that is marked so", "program": "dft", "known_error": "Layers with moments or a Hubbard U are all but untested against measurement, and in our tests of r²SCAN+rVV10 on others its exfoliation energies lay within the wide scatter of measurements for three crystals and 35% under the one measurement for a fourth, the gaps of 11 monolayers were on average a fifth narrower than tunnelling spectra give on a substrate (which itself narrows them), and the ionisation energies of three dichalcogenides were within 0.15 eV of the usual values on a substrate, so that with the narrow gaps their affinities came out 0.4 to 0.6 eV too large, while wide-gap BN's ionisation energy was 1.5 eV too small. Those tests were all without HSE06."}, "notes": ["Here k is in the reciprocal vectors of the layer's cell.", "The f electrons may fill other orbitals in each run in HSE06 or with spin–orbit coupling, which isn't checked, so those gaps are less sure.", "The layer's other figures leave out spin–orbit coupling.", "The free layer keeps the order of spins that it has within the crystal, and no other was tried.", "The crystal's spins or orbitals distort it. The bulk structure given here averages that out, but the layer keeps it, and its strain and contacts are counted from the distorted crystal.", "The shortest contact between the crystal's layers is Br–Br.", "The layer was relaxed with about 14 Å of vacuum between its images, keeping its symmetry, and wasn't tested for distortions or unstable vibrations. Its cell is converged to about 0.3% by its stress, with any steps made between relaxations in fixed cells.", "The space group and the ground state are the bulk crystal's, as are the sizes of the errors in the later notes, though their warnings about the method hold for the layer too.", "The remaining notes are on the crystal's structure and ground state.", "A partly filled 5f shell has several states in r²SCAN, and a calculation can end in one that is up to 0.1 eV per atom above the lowest, with another gap and another ranking of the magnetic orders.", "r²SCAN puts the filled 5f levels of plutonium too high and the empty ones too low, so the real gap may be much wider than r²SCAN's, as it was by 1.5 to 2 eV in our tests of three dioxides.", "r²SCAN+rVV10 can choose the wrong magnetic order, or give one to a crystal that really has none."], "caution": "Some of these results are doubtful; see the notes after them.", "structure": {"free_layer": {"layer_group_in_its_standard_setting": "cm2m", "cell": {"a": 4.111, "b": 4.111, "gamma": 119.95}, "columns": ["element", "x", "y", "height_Å", "moment_within_its_sphere_μB"], "atoms": [["Pu", 0.9967, 0.0033, 0.0, 4.46], ["Br", 0.3334, 0.6666, -1.945, -0.03], ["Br", 0.3334, 0.6666, 1.945, -0.03], ["F", 0.663, 0.337, 0.0, 0.0]], "relaxed_in": "r²SCAN+rVV10"}, "bulk_crystal": {"cell": {"a": 4.112, "c": 13.894}, "sites": [["Pu", "2b", 0, 0, 0.25], ["Br", "4f", "1/3", "2/3", 0.6103], ["F", "2c", "1/3", "2/3", 0.25]], "relaxed_in": "r²SCAN+rVV10", "starting_structure": "a calculated one, made by putting other elements into a structure from the Materials Project or the Crystallography Open Database and relaxing it with the learned potential PET-OMat"}}, "values": {"exfoliation_energy_meV_per_Å2": 12.6, "exfoliation_energy_meV_per_atom": 46, "layer_band_gap_eV": 0.64, "layer_gap_is_direct": null, "layer_least_direct_gap_within_one_spin_eV": 0.65, "layer_least_direct_gap_at": "M", "layer_band_gap_hse06_eV": 3.3, "layer_band_gap_with_spin_orbit_eV": 0.64, "layer_ionisation_energy_eV": 5.99, "layer_electron_affinity_eV": 5.35, "layer_magnetic_order": "ferromagnetic", "layer_net_moment_μB_per_formula_unit": 5.0, "layer_thickness_between_outermost_nuclei_Å": 3.89, "layer_strain_when_freed_percent": 0.0, "layer_spacing_in_the_crystal_Å": 6.95, "shortest_contact_between_layers_Å": 3.87}, "ground_state": {"method": "r²SCAN+rVV10", "program": "dft", "energy_above_hull_meV_per_atom": 0, "magnetic_order": "ferromagnetic", "kind_of_order_is_decided_in_this_method": false}, "notes_on_the_results": {"notes": ["The search for a better stacking stopped, since the crystal's electrons seem to fall to a lower state as soon as the layers slide. In the DFT code a slip of only 0.12 Å ended 4.1 meV per atom lower than the forces and stresses account for, so the crystal's own energy and bands may be those of a higher state. The exfoliation energy and the free layer's values may share that fault.", "The layer's gap comes out indirect, with its valence top at M and its conduction bottom at a point near k = (0.13, 0.08), but by under 0.1 eV, too little for the method to settle.", "In HSE06, by the DFT code, at the same positions and without spin–orbit coupling, the layer's gap is 3.30 eV. That is from a start with the d or f orbitals filled another way, which ends 3 meV per atom below the usual start, with no atom moved. The crystal's gap in HSE06 is 3.22 eV.", "In the DFT code's r²SCAN+rVV10, the layer's gap is 0.64 eV with spin–orbit coupling and 0.64 eV without. The gaps alone don't show whether it has inverted the bands. The run with the coupling was started with the spins along the layer's normal.", "The layer keeps about the crystal's gap, which suggests that its f electrons fill the same orbitals. If they don't, the exfoliation energy may be far off.", "The remaining notes are on the crystal's structure and ground state.", "The ground state's moments on plutonium are the spins alone, without the orbital moments that spin–orbit coupling brings. The real moments on plutonium, and their order, may be quite different, or they may vanish.", "The magnetic order is undecided, since the lowest states are too close to rank with confidence.", "A distortion to a lower symmetry shifts atoms by up to 0.03 Å, which is averaged out in the structure that is given."]}, "run_times": {"this_property": ["r²SCAN+rVV10 single point, 3 runs (spin-polarised): from 50 s to 66 s (both of those: 4 atoms, 64 k-points, cell with vacuum) on 4 vCPUs (AMD EPYC), summing to 3.0 min.", "r²SCAN+rVV10 single point (8 atoms, 192 k-points, spin-polarised): 5.8 min on 16 vCPUs (Intel Xeon).", "r²SCAN+rVV10 relaxation in a fixed cell (4 atoms, 64 k-points, spin-polarised, cell with vacuum, 5 steps): 2.9 min on 4 vCPUs (Intel Xeon).", "r²SCAN+rVV10 single point with band energies, 2 runs (4 atoms, 64 k-points, bands at 134 k-points, spin-polarised, cell with vacuum): 32 to 53 s each on 16 vCPUs.", "r²SCAN+rVV10 single point with band energies, 3 runs (4 atoms, spin-polarised, cell with vacuum): from 54 s (48 k-points, bands at 20 k-points) to 72 s (64 k-points, bands at 57 k-points) on 4 vCPUs (AMD EPYC), summing to 3.1 min.", "HSE06 single point with band energies, 4 runs (30 k-points, spin-polarised): from 2.8 min (8 atoms, bands at 4 k-points) to 9.6 min (4 atoms, bands at 3 k-points) on 16 vCPUs, summing to 27 min.", "PBEsol+U single point, 4 runs (12 k-points, spin-polarised): from 5 s to 8 s (both of those: 4 atoms, cell with vacuum) on 4 vCPUs (AMD EPYC), summing to 27 s.", "PBEsol+U search for the lowest filling of the orbitals, 2 runs (12 k-points, spin-polarised, light settings): 28 s (4 atoms, cell with vacuum) and 42 s (8 atoms) on 4 vCPUs (AMD EPYC).", "r²SCAN+rVV10+SOC single point with band energies, 2 runs (4 atoms, 48 k-points, cell with vacuum): 62 s (bands at 20 k-points) and 1.9 min (with a search for the band edges over many further k-points) on 16 vCPUs (AMD EPYC).", "Together these used 11 vCPU-hours."]}}